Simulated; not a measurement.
{"formula": "Hf2GaN", "space_group": "R3m", "property": "Bader charges", "method": {"name": "r²SCAN, with Bader's analysis of the density", "program": "our DFT code", "known_error": "In our tests on over 100 crystals, our DFT code's and VASP's mean charges of an element differed by 0.01 e in the median, and by about 0.3 e at most, in perchlorates, where our DFT code's match a calculation with all the electrons."}, "notes": ["Sites are numbered by element in the order of the structure's list, and are given only where an element's atoms differ by 0.05 e or more.", "A Bader charge is not an oxidation state: in a salt it's usually smaller, and in an alloy it also counts how the atoms share the space.", "Our own script averages the atoms' charges, and gives any maximum of the density on a bond between two like atoms of a non-metal or metalloid to those atoms.", "Electrons between the atoms, as in an electride, count as an atom's unless the density has a maximum there.", "The values leave out spin–orbit coupling."], "caution": "The crystal's structure or ground state is in some doubt; see the notes after the results.", "structure": {"cell": {"a": 3.192, "c": 20.988}, "sites": [["Hf", "3a", 0, 0, 0], ["Hf", "3a", 0, 0, 0.212], ["Ga", "3a", 0, 0, 0.4387], ["N", "3a", 0, 0, 0.6076]], "relaxed_in": "r²SCAN", "starting_structure": "a calculated one from the Alexandria database"}, "values": {"mean_charges_e": {"Hf": 1.5, "Ga": -1.03, "N": -1.97}, "charges_of_unlike_sites_e": {"Hf1": 1.59, "Hf2": 1.41}, "mean_basin_volumes_Å3": {"Hf": 14.2, "Ga": 21.8, "N": 11.6}}, "ground_state": {"method": "r²SCAN", "program": "our DFT code", "energy_above_hull_meV_per_atom": 67, "magnetic_order": "none"}, "notes_on_the_results": {"notes": ["The remaining notes are on the crystal's structure and ground state.", "Another structure of this formula, one built by analogy with a form of Ti₂GaN, in space group P6_3/mmc, lies 22 meV per atom below the crystal."]}, "run_times": {"this_property": ["Our DFT code, r²SCAN single point with Bader charges (4 atoms, 4,096 k-points): 56 s on 4 vCPUs (AMD EPYC)."]}}